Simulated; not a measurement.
{"fragment": "BC", "formula": "BC", "face": "CsCl-type RuSi(110)", "about": "Part of a survey of atoms and small clusters of C, B, Si and P, some with N or O, which a precursor or co-reactant might leave in the thermal atomic layer deposition of RuSi on itself. The slab was cut from the crystal at rev-vdW-DF2's lattice (a = 2.931 Å), and is 6.3 Å thick, with its lowest 50% of atoms held and Ru and Si outermost. In rev-vdW-DF2 it had the lowest surface energy of 8 endings of 5 low-index faces that aren't polar, each in its smallest cell, at chemical potentials midway between those of the film's equilibria with its two neighbouring solids. In rev-vdW-DF2's tests of this slab with Cl, CO and an adatom, a finer k-mesh than the energies' moved an energy of adsorption by up to 0.03 eV (1.5%), a wider cell (where the site was the same) by 0.02 eV (1.1%), and more held layers by 0.04 eV (2.2%), where the percentages are of those energies' mean size. The film is taken to be this form of the crystal, though it may grow in another, or be amorphous.", "method": "Plane-wave PAW DFT. rev-vdW-DF2 made the structures and vibrations, from starts that learned potentials proposed, and r²SCAN+rVV10, optB88-vdW and RPBE are single points on those structures. optB88-vdW is close kin to rev-vdW-DF2, so their agreement shows little, and RPBE has no dispersion, so it binds large fragments too weakly. A star marks what is adsorbed. Each fragment is alone in its cell on a clean face, where a film that grows is crowded and rough. Energies are electronic, with no zero-point energy unless they say so. The slab is Ru32Si32, with its lowest 32 atoms held, in a cell of 0.97 nm² by 20 Å, with a dipole correction. Its k-mesh is 2×2 shifted for structures and 3×3 for energies, which are extrapolated from a Gaussian smearing of 0.2 eV. Each energy had a search for lower electronic states. rev-vdW-DF2's also tested for a magnet, and the other methods have spin only where it found one. Free molecules and solids were relaxed in rev-vdW-DF2 too, in cells and meshes of their own, and each method has one cutoff for them and the slab. Atoms count as bonded within 1.22 times the sum of their covalent radii plus 0.1 Å, and hollows of different stacking aren't told apart. Wavenumbers are with the slab held still, so by the reduced mass the stretch of a bond to one of its atoms is too low, by up to about half where that atom is much the lighter.", "search": "The learned potential PET-MAD relaxed 40 starts, which were made by docking it at random sites. It then tried 16 changes to the lowest. Another learned potential relaxed 48 more starts. DFT relaxed 4 of the proposed structures.", "known_errors": ["Against 9 binding energies of H, O and small molecules on Ru, Rh and Ir, derived from measurements, the mean absolute error was 0.33 eV (29% of the mean size) in rev-vdW-DF2, 0.49 (43%) in r²SCAN+rVV10, 0.33 (29%) in optB88-vdW and 0.29 (25%) in RPBE. In rev-vdW-DF2, all of them were too strong. RPBE's error is mostly that of NH₃ and two alkanes, which it binds too weakly or not at all. In rev-vdW-DF2, 7 differences between them of over 0.2 eV (0.61 on average) were 25% off, and 100% had the right sign. So rev-vdW-DF2 missed our pass mark (0.2 eV and 25%, with differences under 50% off and 85% right in sign). Trends between faces are barely tested. No measured case had a halogen, a precursor or a large ligand, or was on Mo or a compound.", "No measured case had B, Si, P, a bare cluster or a C–C scission, and the error in an energy of formation grows with each atom.", "A random 75 early fragments were searched again, about three times as hard and from another seed. In rev-vdW-DF2 that found a state over 0.1 eV lower (3% of a mean formation energy) in 6 of them, by at most 0.8 eV. The larger ones among them had had about 50 to 65 starts on PET-MAD, where later ones have 112."], "formation_energy_eV": {"reaction": "BH3(g) + CH4(g) → BC* + 3.5 H2(g)", "rev-vdW-DF2": 1.29, "r²SCAN+rVV10": 1.54, "optB88-vdW": 1.38, "RPBE": 2.04, "range": "0.75 eV, 48% of their mean size (0.25 eV without RPBE)", "signs": "agree"}, "in_rev-vdW-DF2": {"bonded": "B to 3 Ru and 2 Si; C to 2 Ru and 1 Si", "bonds_to_the_slab_Å": {"B1–Si(s)": [2.08, 2.09], "B1–Ru(s)": [2.13, 2.14, 2.21], "C2–Si(s)": [1.9], "C2–Ru(s)": [2.02, 2.07]}, "own_bonds_Å": {"B1–C2": 1.57}, "bader_charge_e": -1.5, "bader_charges_e": {"B1": 0.08, "C2": -1.58}, "work_function_eV": {"clean": 5.14, "with_it": 5.04}, "d_band_centre_of_the_bonded_atoms_when_clean_eV": -1.4, "largest_move_of_a_slab_atom_Å": 1.61, "wavenumbers_cm-1": "315 379 483 617 627 935", "poses_and_their_eV_above_it_on_the_structures_mesh": [["B to 3 Ru and 2 Si; C to 2 Ru and 1 Si", 0.0], ["B to 2 Ru and 1 Si; C to 2 Ru and 1 Si", 0.14], ["B to 2 Ru and 2 Si; C to 2 Ru and 1 Si", 0.65], ["B to 2 Ru and 1 Si; C to 1 Ru and 2 Si", 0.8]], "structure_Å": "B1 0.00 0.00 0.01; C2 -0.12 1.37 0.75; Ru(s) -0.19 -0.33 -2.17; Si(s) -1.17 -1.72 0.03; Si(s) 1.51 0.58 1.32; Ru(s) -1.93 0.91 -0.13; Ru(s) 1.49 -1.52 -0.09; Ru(s) -0.23 3.20 -0.10"}, "notes_on_the_results": {"doubts": ["It moves an atom of the slab by 1.61 Å, so it doesn't simply lie on the face as that was cut."]}, "run_times": ["a search for a fragment's poses with the learned potential PET-MAD (66 atoms): 91 s on 16 vCPUs (AMD EPYC).", "relaxations with a learned potential, and not DFT (66 atoms): 8 s on one shared H100.", "rev-vdW-DF2 relaxation of a slab, 5 runs (64 to 66 atoms): 22 to 117 s each on 16 vCPUs (AMD EPYC, Intel Xeon).", "rev-vdW-DF2 single point on a slab, with a search for lower electronic states, 3 runs (64 to 66 atoms): 17 to 189 s each on 16 vCPUs (AMD EPYC).", "r²SCAN+rVV10 single point on a slab, with a search for lower electronic states, 2 runs (64 to 66 atoms): 86 to 117 s each on 16 vCPUs (Intel Xeon).", "optB88-vdW single point on a slab, with a search for lower electronic states, 2 runs (64 to 66 atoms): 28 to 111 s each on 16 vCPUs (AMD EPYC, Intel Xeon).", "RPBE single point on a slab, with a search for lower electronic states, 2 runs (64 to 66 atoms): 24 to 61 s each on 16 vCPUs (AMD EPYC, Intel Xeon).", "rev-vdW-DF2 force constants of an adsorbate by finite differences in the DFT code (66 atoms): 143 s on 16 vCPUs (AMD EPYC)."]}